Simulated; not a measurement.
{"formula": "C12H12CrO6", "space_group": "R3c", "property": "electric field gradients and quadrupole couplings", "method": {"name": "r²SCAN+rVV10", "program": "dft", "known_error": "In our tests on 74 crystals, 83 quadrupole couplings of various elements lay typically 10% from the measured ones, and within 25% four times in five, though small ones can be far off."}, "notes": ["The gradients are for atoms at rest. Vzz is the tensor's principal value of largest size. A coupling is the size of eQVzz/h, for the isotope's tabulated quadrupole moment Q (Stone, IAEA, INDC(NDS)-0833, 2021). A site's number counts its element's sites in the structure's order.", "Our tests had no ²H. Where water or a CH₃, NH₃ or NH₄ group turns, a measured coupling is an average, and can be far smaller.", "The remaining notes are on the crystal's structure and ground state.", "In a crystal of molecules, the gap in r²SCAN+rVV10 was typically 35 to 45% narrower than by G₀W₀ in our tests."], "values": {"sites": {"Cr": {"Vzz_1e21_V_per_m2": 5.05, "asymmetry": 0.0, "isotope": "53Cr", "quadrupole_coupling_size_MHz": 18.3, "highest_NQR_line_MHz": 9.16}, "H1": {"Vzz_1e21_V_per_m2": 2.68, "asymmetry": 0.08, "isotope": "2H", "quadrupole_coupling_size_MHz": 0.185, "highest_NQR_line_MHz": 0.143}, "H2": {"Vzz_1e21_V_per_m2": 2.68, "asymmetry": 0.08, "isotope": "2H", "quadrupole_coupling_size_MHz": 0.185, "highest_NQR_line_MHz": 0.143}, "H3": {"Vzz_1e21_V_per_m2": 2.82, "asymmetry": 0.09, "isotope": "2H", "quadrupole_coupling_size_MHz": 0.195, "highest_NQR_line_MHz": 0.15}, "H4": {"Vzz_1e21_V_per_m2": 2.88, "asymmetry": 0.1, "isotope": "2H", "quadrupole_coupling_size_MHz": 0.199, "highest_NQR_line_MHz": 0.154}, "C1": {"Vzz_1e21_V_per_m2": 5.05, "asymmetry": 0.05}, "C2": {"Vzz_1e21_V_per_m2": -6.18, "asymmetry": 0.07}, "C3": {"Vzz_1e21_V_per_m2": -3.19, "asymmetry": 0.39}, "C4": {"Vzz_1e21_V_per_m2": 1.0, "asymmetry": 0.76}, "O1": {"Vzz_1e21_V_per_m2": -1.12, "asymmetry": 0.27, "Vzz_axis": "at right angles to c", "isotope": "17O", "quadrupole_coupling_size_MHz": 0.693, "highest_NQR_line_MHz": 0.205}, "O2": {"Vzz_1e21_V_per_m2": 17.2, "asymmetry": 0.66, "Vzz_axis": "at right angles to c", "isotope": "17O", "quadrupole_coupling_size_MHz": 10.6, "highest_NQR_line_MHz": 2.98}}}, "structure": {"cell": {"a": 12.534, "c": 13.065}, "sites": [["Cr", "6a", 0, 0, 0.0029], ["H", "18b", 0.0159, 0.389, 0.096], ["H", "18b", 0.0311, 0.3044, 0.2926], ["H", "18b", 0.1675, 0.4208, 0.3524], ["H", "18b", 0.2081, 0.4371, 0.0391], ["C", "18b", 0.006, 0.4306, 0.0259], ["C", "18b", 0.0475, 0.136, 0.0808], ["C", "18b", 0.0579, 0.1293, 0.8659], ["C", "18b", 0.1302, 0.0577, 0.369], ["O", "18b", 0.0792, 0.2255, 0.1285], ["O", "18b", 0.082, 0.5198, 0.5293]], "relaxed_in": "r²SCAN+rVV10", "starting_structure": "a measured one from the Crystallography Open Database"}, "ground_state": {"method": "r²SCAN+rVV10", "program": "dft", "energy_above_hull_meV_per_atom": 336, "magnetic_order": "none"}, "notes_on_the_results": {"notes": ["By Löwdin's projections, O1's p orbital along the axis of Vzz holds 1.55 electrons, and the two across it 1.54 each on average; O2's p orbital along the axis of Vzz holds 1.25 electrons, and the two across it 1.72 each on average. These counts move charge from anions to cations, so they compare only between sites with like neighbours, and to about 0.03 electron. In our tests such counts followed large changes of a gradient, but not always those of about 10%."]}, "run_times": {"this_property": ["r²SCAN+rVV10 single point with electric field gradients (62 atoms, 80 k-points): 41 s on 16 vCPUs (Intel Xeon).", "r²SCAN+rVV10 single point (62 atoms, 80 k-points): 41 s on 16 vCPUs (Intel Xeon).", "Together these used 22 vCPU-minutes."]}}